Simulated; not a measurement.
{"series": "O between Mo(110) and Cu(111)", "what_changes": "its amount", "about": "These values are gathered from the members' own records, and the series may have further members that aren't given here. A pair of members is compared in the methods that have both. The methods disagree on it if two put it in opposite orders, each by more than any stated margin, and it's otherwise too close to tell if one is within that margin. Signs are counted likewise. A percentage is null where the mean size is within the margin. Agreement between methods doesn't show that they're right.", "quantities": [{"quantity": "the specific resistance at 300 K, in fΩ m²", "methods_and_checks": ["Landauer transmission at zero bias between perfect leads, by plane-wave DFT, with every method on one structure. The value is 1/G − (1/G₁ + 1/G₂)/2, where G₁ and G₂ are the ballistic conductances of the two leads alone. A join with foreign atoms is in the lowest form that was found with the conductors' faces free to rearrange, and not as a process would leave it. Leads of one conductor are aligned or twinned, so their clean join has no ordinary grain boundary and little or no resistance, whereas two conductors' has its own. Its values can differ twofold between nearly tied forms, or between repeats. This method missed its lab check. On sharp joins of 27 pairs of elemental metals, the main method differed from the resistances measured in cold, mostly sputtered multilayers by a factor of 1.8 on average, with 16 too high, and several off by over threefold. A magnet counted by a quarter of the sum of its two spins' resistances. Without the 4 pairs that mix most in those samples the mean factor was 1.6. Where two pairs' measurements differ by over 75%, it ordered them rightly 83% of the time. Through a layer of h-BN it was many orders of magnitude under the one measurement, whose transferred sheet may not have been in clean contact. We found no usable measurement for a conducting liner, a residue or a compound's join."], "members": [{"member": "about 3 O atoms per nm²", "note": "It has 2.6 per nm². 11:14 cells of Mo:Cu, with their closest rows 4° apart and strains of up to 1.7%. From the bottom up, the repeat's layers of atoms around the O are 11 Mo / 10 Mo + 2 O / 14 Cu, with 2.2 and 2.3 Å between their mean heights. The plane there that the fewest bonds between the leads' atoms cross has 93% as many as in the lower crystal, counting a bond as fading from 2.77 to 3.09 Å. Other forms, in r²SCAN: 1.14 (0.07 J/m² higher) and 1.07 (0.07 J/m² higher).", "r²SCAN": 1.19, "PBEsol": 1.15, "LAK": 1.27}, {"member": "about 7.5 O atoms per nm²", "note": "It has 7.8 per nm². 11:14 cells of Mo:Cu, with their closest rows 4° apart and strains of up to 1.7%. From the bottom up, the repeat's layers of atoms around the O are 11 Mo / 11 Mo / 6 O / 11 Cu / 14 Cu, with 2.2, 1.2, 1.4 and 2.1 Å between their mean heights. The plane there that the fewest bonds between the leads' atoms cross has 58% as many as in the lower crystal, counting a bond as fading from 2.77 to 3.09 Å. Other forms, in r²SCAN: 1.36 (0.01 J/m² higher) and 1.35 (0.03 J/m² higher).", "r²SCAN": 1.33, "PBEsol": 1.27, "LAK": 1.39}, {"member": "about 15 O atoms per nm²", "note": "It has 15.5 per nm². 11:14 cells of Mo:Cu, with their closest rows 4° apart and strains of up to 1.7%. From the bottom up, the repeat's layers of atoms around the O are 11 Mo / 11 Mo / 11 O / 11 Cu / 1 O / 14 Cu / 14 Cu, with 2.2, 1.3, 1.9, 0.6, 1.4 and 2.1 Å between their mean heights. One plane there is crossed by no bond of under 3.09 Å between the leads' atoms. Other forms, in r²SCAN: 5.21 (0.02 J/m² higher) and 4.81 (0.02 J/m² higher).", "r²SCAN": 7.21, "PBEsol": 6.15, "LAK": 8.15}, {"member": "about 28 O atoms per nm²", "note": "It has 28.4 per nm². 11:14 cells of Mo:Cu, with their closest rows 4° apart and strains of up to 1.7%. From the bottom up, the repeat's layers of atoms around the O are 11 Mo / 11 Mo / 11 O / 11 O + 6 Mo (over 1.9 Å) / 14 Cu / 14 Cu, with 2.2, 1.3, 2.4, 2.5 and 2.0 Å between their mean heights. One plane there is crossed by no bond of under 3.09 Å between the leads' atoms. r²SCAN's resistance is with spin, and with moments of up to 1.2 μB at or near the join. Without spin the same structure has 5.12 fΩ m² (27% less). PBEsol kept moments too, so the value without spin needn't be the truer one. In PBEsol and LDA: some or all of the moments that the run started with faded. The largest moment between the leads is 1.2 μB in r²SCAN, 0.5 μB in PBEsol and 0.0 μB in LDA. Other forms, in r²SCAN: 5.71 (0.01 J/m² higher) and 4.54 (0.05 J/m² higher).", "r²SCAN": 6.99, "PBEsol": 4.63, "LDA": 4.42}, {"member": "about 45 O atoms per nm²", "note": "It has 45.2 per nm². 11:14 cells of Mo:Cu, with their closest rows 4° apart and strains of up to 1.7%. From the bottom up, the repeat's layers of atoms around the O are 11 Mo / 11 Mo / 11 O / 2 Mo / 9 O + 4 Mo (over 0.9 Å) / 8 O + 5 Mo (over 1.7 Å) / 7 O (over 0.8 Å) / 13 Cu / 14 Cu, with 2.2, 1.3, 1.5, 0.9, 2.4, 1.9, 1.7 and 2.0 Å between their mean heights. One plane there is crossed by no bond of under 3.09 Å between the leads' atoms. r²SCAN's resistance is with spin, and with moments of up to 1.4 μB at or near the join. Without spin the same structure has 11.8 fΩ m² (55% less). PBEsol and LDA kept moments too, so the value without spin needn't be the truer one. In PBEsol and LDA: some or all of the moments that the run started with faded. The largest moment between the leads is 1.4 μB in r²SCAN, 0.8 μB in PBEsol and 0.3 μB in LDA. Other forms, in r²SCAN: 30.4 (0.02 J/m² higher) and 23.8 (0.03 J/m² higher).", "r²SCAN": 26.1, "PBEsol": 14.9, "LDA": 10.7}], "agreement": {"margin": 0.02, "all methods": {"on_each_member's_sign": {"agree": 5, "disagree": 0}, "on_each_pair's_order": {"agree": 10, "disagree": 0}}, "PBEsol against r²SCAN": {"on_each_member's_sign": {"agree": 5, "disagree": 0}, "on_each_pair's_order": {"agree": 10, "disagree": 0}, "mean_difference": -2.94, "mean_absolute_difference_as_percent_of_the_mean_size": 34.4, "mean_absolute_difference_in_changes_between_members_as_percent_of_their_mean_size": 44.2}, "LAK against r²SCAN": {"on_each_member's_sign": {"agree": 3, "disagree": 0}, "on_each_pair's_order": {"agree": 3, "disagree": 0}, "mean_difference": 0.36, "mean_absolute_difference_as_percent_of_the_mean_size": 11.1, "mean_absolute_difference_in_changes_between_members_as_percent_of_their_mean_size": 14.6}, "LDA against r²SCAN": {"on_each_member's_sign": {"agree": 2, "disagree": 0}, "on_each_pair's_order": {"agree": 1, "disagree": 0}, "mean_difference": -8.99, "mean_absolute_difference_as_percent_of_the_mean_size": 54.3, "mean_absolute_difference_in_changes_between_members_as_percent_of_their_mean_size": 67.1}}}, {"quantity": "the least work of separation that was found, with the foreign atoms free to take either face, in J/m²", "methods_and_checks": ["Plane-wave DFT, at 0 K, with the other methods as single points. A join with foreign atoms is in the lowest form that was found with the conductors' faces free to rearrange, and not as a process would leave it. Leads of one conductor are aligned or twinned, so their clean join has no ordinary grain boundary and little or no resistance, whereas two conductors' has its own. Its values can differ twofold between nearly tied forms, or between repeats. The work of separation is the least that was found for a cut at the join, with the foreign atoms free to take any place on either face, so a fast crack may need more. The leads' atoms only relax after each such move, though that can rebuild a face. None comes from or goes to the bulk on parting, so the faces keep any vacancies of the join. Works of adhesion missed our lab check, on 12 similar pairs, nearly all with Cu. Clean cells at 0 K differed from the measurements, most of which were made hot, by 99% of their size on average (10 too high)."], "members": [{"member": "about 3 O atoms per nm²", "note": "It has 2.6 per nm². 11:14 cells of Mo:Cu, with their closest rows 4° apart and strains of up to 1.7%. From the bottom up, the repeat's layers of atoms around the O are 11 Mo / 10 Mo + 2 O / 14 Cu, with 2.2 and 2.3 Å between their mean heights. The plane there that the fewest bonds between the leads' atoms cross has 93% as many as in the lower crystal, counting a bond as fading from 2.77 to 3.09 Å. On parting, 1 Cu + 1 Mo of the leads moved by over 1 Å (up to 2.8), and the work includes whatever that rebuilding gains.", "r²SCAN": 2.79, "PBEsol": 3.03, "RPBE": 2.07}, {"member": "about 7.5 O atoms per nm²", "note": "It has 7.8 per nm². 11:14 cells of Mo:Cu, with their closest rows 4° apart and strains of up to 1.7%. From the bottom up, the repeat's layers of atoms around the O are 11 Mo / 11 Mo / 6 O / 11 Cu / 14 Cu, with 2.2, 1.2, 1.4 and 2.1 Å between their mean heights. The plane there that the fewest bonds between the leads' atoms cross has 58% as many as in the lower crystal, counting a bond as fading from 2.77 to 3.09 Å.", "r²SCAN": 1.84, "PBEsol": 1.91, "RPBE": 1.09}, {"member": "about 15 O atoms per nm²", "note": "It has 15.5 per nm². 11:14 cells of Mo:Cu, with their closest rows 4° apart and strains of up to 1.7%. From the bottom up, the repeat's layers of atoms around the O are 11 Mo / 11 Mo / 11 O / 11 Cu / 1 O / 14 Cu / 14 Cu, with 2.2, 1.3, 1.9, 0.6, 1.4 and 2.1 Å between their mean heights. One plane there is crossed by no bond of under 3.09 Å between the leads' atoms. On parting, 1 Cu of the leads moved by over 1 Å (up to 1.5), and the work includes whatever that rebuilding gains.", "r²SCAN": 1.35, "PBEsol": 1.17, "RPBE": 0.45}, {"member": "about 28 O atoms per nm²", "note": "It has 28.4 per nm². 11:14 cells of Mo:Cu, with their closest rows 4° apart and strains of up to 1.7%. From the bottom up, the repeat's layers of atoms around the O are 11 Mo / 11 Mo / 11 O / 11 O + 6 Mo (over 1.9 Å) / 14 Cu / 14 Cu, with 2.2, 1.3, 2.4, 2.5 and 2.0 Å between their mean heights. One plane there is crossed by no bond of under 3.09 Å between the leads' atoms. On parting, 5 Mo of the leads moved by over 1 Å (up to 2.2), and the work includes whatever that rebuilding gains. A small or negative work, as in RPBE, is unsure, since these methods have no long-range dispersion and only r²SCAN relaxed the gap. A negative one can mean that the rearranged halves lie lower, or that the faces repel at that gap in that method.", "r²SCAN": 0.57, "PBEsol": 0.54, "RPBE": -0.15}, {"member": "about 45 O atoms per nm²", "note": "It has 45.2 per nm². 11:14 cells of Mo:Cu, with their closest rows 4° apart and strains of up to 1.7%. From the bottom up, the repeat's layers of atoms around the O are 11 Mo / 11 Mo / 11 O / 2 Mo / 9 O + 4 Mo (over 0.9 Å) / 8 O + 5 Mo (over 1.7 Å) / 7 O (over 0.8 Å) / 13 Cu / 14 Cu, with 2.2, 1.3, 1.5, 0.9, 2.4, 1.9, 1.7 and 2.0 Å between their mean heights. One plane there is crossed by no bond of under 3.09 Å between the leads' atoms. A small or negative work, as in RPBE, is unsure, since these methods have no long-range dispersion and only r²SCAN relaxed the gap.", "r²SCAN": 0.76, "PBEsol": 0.72, "RPBE": 0.05}], "agreement": {"margin": 0.05, "all methods": {"on_each_member's_sign": {"agree": 3, "disagree": 1, "too_close_to_tell": 1}, "on_each_pair's_order": {"agree": 10, "disagree": 0}}, "PBEsol against r²SCAN": {"on_each_member's_sign": {"agree": 5, "disagree": 0}, "on_each_pair's_order": {"agree": 10, "disagree": 0}, "mean_difference": 0.012, "mean_absolute_difference_as_percent_of_the_mean_size": 7.7, "mean_absolute_difference_in_changes_between_members_as_percent_of_their_mean_size": 17.2}, "RPBE against r²SCAN": {"on_each_member's_sign": {"agree": 3, "disagree": 1, "too_close_to_tell": 1}, "on_each_pair's_order": {"agree": 10, "disagree": 0}, "mean_difference": -0.76, "mean_absolute_difference_as_percent_of_the_mean_size": 52.0, "mean_absolute_difference_in_changes_between_members_as_percent_of_their_mean_size": 7.4}}}]}